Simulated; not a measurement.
{"formula": "Rh2MnSb", "space_group": "I4/mmm", "property": "surface energy and work function", "of": {"face": "(1 0 1)", "termination": "half a plane of Mn, with Rh at 0.90 Å beneath it as cut"}, "method": {"name": "r²SCAN on a slab", "program": "dft", "known_error": "In our r²SCAN tests on four faces of Fe and Ni, work functions were 0.25 to 1.0 eV too low, and Fe's mean surface energy matched measurement; other magnets' are untested."}, "notes": ["The slab was started in the crystal's magnetic order, and no other was tried at the face.", "The surface stress is rough: in our test on one face of a metal, it went from 0.8 to 1.9 N/m with the mesh and the thickness.", "The moments are sizes, for each element's outermost atoms, however deep those lie. Each is within a sphere whose radius is about 0.4 of its atom's shortest bond, so a change in that bond at the face changes the value by that alone.", "The cut leaves half of one plane on each side, and a face that ends in a whole plane can have very different values.", "The cut breaks 23.4 Rh–Mn (2.73 Å), 11.7 Mn–Sb (2.94 Å), 11.7 Rh–Rh (2.94 Å) and 11.7 Rh–Sb (2.73 Å) bonds per nm², for the two new faces together.", "The slab is bare and stoichiometric. A learned potential (PET-OMat) chose its cut and starting positions, from which r²SCAN relaxed it. A reconstruction may have been missed, and no other thickness was tried.", "The values leave out spin–orbit coupling.", "The remaining notes are on the crystal's structure and ground state.", "r²SCAN can give a metal moments that are too large, or that the real one lacks, and can choose the wrong order."], "values": {"surface_energy_J_per_m2": 1.53, "work_function_eV": 3.8, "tensile_surface_stress_averaged_over_directions_N_per_m": 1.0, "outer_atoms_move_out_from_slab_middle_A": {"Mn": -0.13}, "moment_within_spheres_of_topmost_atoms_μB": {"Mn": 4.2}, "their_moment_within_spheres_in_the_crystal_μB": {"Mn": 3.97}}, "structure": {"cell": {"a": 4.158, "c": 7.078}, "sites": [["Rh", "4d", 0, 0.5, 0.25], ["Mn", "2a", 0, 0, 0], ["Sb", "2b", 0, 0, 0.5]], "relaxed_in": "r²SCAN", "starting_structure": "a calculated one from the Materials Cloud three-dimensional crystals database, as copied in the data set Massive Atomic Diversity", "slab": {"atoms": 24, "thickness_A": 10.8, "surface_cell": {"a": 4.6, "b": 7.47, "gamma": 96.5}}}, "ground_state": {"method": "r²SCAN", "program": "dft", "energy_above_hull_meV_per_atom": 29, "magnetic_order": "ferromagnetic"}, "notes_on_the_results": {"notes": ["Another cut of this face gives 1.55 J/m², as the mean of its two sides.", "Another cut of this face gives 1.61 J/m²."]}, "run_times": {"this_property": ["The learned potential PET-OMat, first guess at the structure, which DFT may not use (4 atoms): 10 s on 4 vCPUs (AMD EPYC).", "The learned potential PET-OMat, screening and relaxations of candidate slabs, 3 runs (at most 96 atoms): from 23 s (1 face) to 2.0 min (13 faces) on 16 vCPUs (AMD EPYC), summing to 2.9 min.", "r²SCAN relaxation in a fixed cell, 5 runs (spin-polarised, cell with vacuum): from 38 s (12 atoms, 81 k-points, 5 steps) to 84 s (24 atoms, 40 k-points, 5 steps) on 16 vCPUs (AMD EPYC), summing to 5.2 min.", "r²SCAN single point, 7 runs (spin-polarised): from 40 s (8 atoms, 1,900 k-points) to 2.0 min (24 atoms, 96 k-points, cell with vacuum) on 16 vCPUs (AMD EPYC), summing to 9.5 min.", "r²SCAN single point, 2 runs (4 atoms, spin-polarised): 1.8 min (3,480 k-points) and 1.8 min (3,211 k-points) on 4 vCPUs (AMD EPYC).", "Together these used 4.9 vCPU-hours.", "These runs were for 5 cuts of its faces together."]}}